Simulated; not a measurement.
{"formula": "La2ScAlO6", "space_group": "P2_1/c", "property": "point defect", "of": {"defect": "O vacancy", "site": ["O", "4e", 0.1869, 0.0118, 0.2605]}, "method": {"name": "HSE06 supercell at one k-point, with the atoms held where r²SCAN left them after a search in PBEsol, and corrected for its size", "program": "VASP 6.6.1, with our DFT code for the band gap and the permittivities, and pydefect 0.10.1 for the correction", "known_error": "Seven anion vacancies' levels were 0.5 eV from measured ones on average."}, "notes": ["The remaining notes are on the crystal's structure and ground state.", "The gap in r²SCAN is typically 20 to 30% too narrow, by our tests."], "caution": "Some of these results are doubtful; see the notes after them.", "values": {"host_band_gap_eV": 5.91, "stable_charges": [2, 1, 0, -1], "transition_levels": [{"charges": "+2/+1", "above_valence_band_eV": 3.24, "below_conduction_band_eV": 2.66}, {"charges": "+1/0", "above_valence_band_eV": 4.07, "below_conduction_band_eV": 1.83}, {"charges": "0/-1", "above_valence_band_eV": 5.64, "below_conduction_band_eV": 0.27}]}, "structure": {"cell": {"a": 5.555, "b": 5.548, "c": 9.593, "beta": 125.12}, "sites": [["La", "4e", 0.257, 0.0227, 0.7509], ["Sc", "2a", 0, 0, 0], ["Al", "2d", 0.5, 0, 0.5], ["O", "4e", 0.1869, 0.0118, 0.2605], ["O", "4e", 0.2743, 0.7136, 0.0391], ["O", "4e", 0.3273, 0.2322, 0.0394]], "relaxed_in": "r²SCAN", "starting_structure": "a calculated one from the Alexandria database"}, "ground_state": {"method": "r²SCAN", "program": "our DFT code", "energy_above_hull_meV_per_atom": 17, "magnetic_order": "none"}, "notes_on_the_results": {"notes": ["Charges from +2 to −2 were calculated, in a supercell of 80 atoms whose images lie 11.1 Å apart. There, at one mean-value k-point, away from Γ, VASP relaxed 14 defect structures with PBEsol, and then, with r²SCAN, the best at each charge that the defect held. A relaxation stops, often at its first step in the second functional, once it is predicted to gain under 4 meV more in the first or 8 meV in the second, and that gain is counted. One that runs out of steps may have up to 50 meV left. The size correction (after Kumagai and Oba) uses a static permittivity of 26 to 30 by axis. Of three sites it is on the one that is lowest at a charge of +2, by 0.00 and 0.00 eV in PBEsol. Its other charges were started only there, and on another site its levels may differ.", "VASP then ran HSE06 on five of the defect's structures and on the perfect cell, with the atoms held. Those are the states that were stable in r²SCAN or might become so, and the hybrid hasn't tested any other charge. The valence-band top is the perfect cell's highest level, moved by r²SCAN's step from its k-point to the true top, and the gap of 5.9 eV is HSE06's by our DFT code.", "As the Fermi level rises through the gap, the defect's charge goes from +2 to +1, then 0, then −1. (+2/+1) lies 3.24 eV above the valence-band top and 2.66 eV below the conduction-band bottom. (+1/0) lies 4.07 eV above the valence-band top and 1.83 eV below the conduction-band bottom. (0/−1) lies 5.64 eV above the valence-band top and 0.27 eV below the conduction-band bottom.", "Counting from the valence-band top, the study from r²SCAN's energies, in the same gap, has (+2/+1) at 3.25 eV; (+1/0) at 4.09 eV; (0/−1) at 5.45 eV; (−1/−2) at 5.87 eV.", "At a charge of +2, its nearest Al (at first 1.93 Å away) moves about 0.2 Å outwards, and its nearest Sc (at first 2.08 Å away) moves about 0.15 Å outwards. At a charge of +1, with one unpaired electron and 61% of the atoms' spin on one Sc and two La, its nearest Al (at first 1.93 Å away) moves about 0.15 Å outwards, and its nearest Sc (at first 2.08 Å away) moves about 0.1 Å outwards. At a charge of 0, its nearest Al (at first 1.93 Å away) moves by under 0.05 Å on average, and its nearest Sc (at first 2.08 Å away) moves by under 0.05 Å on average. At a charge of −1, with one unpaired electron and 49% of the atoms' spin on one Sc, its nearest Al (at first 1.93 Å away) moves by under 0.05 Å on average, and its nearest Sc (at first 2.08 Å away) moves about 0.15 Å inwards.", "Much of the conduction-band bottom lies on La, whose 4f levels r²SCAN misplaces, so the defect's levels are less sure than usual.", "In the study in r²SCAN, the last electron at a charge of −1 is bound hardly more deeply, if at all, than one that traps itself in the perfect crystal, which gains 0.56 eV with its self-interaction avoided. So it may belong or pass to the host, and that charge may not be stable. HSE06 often makes so wide a gap too narrow, by a few tenths of an eV or, in the widest, by over 2 eV, so levels may lie further from one edge or both than is given, and one just inside the true gap may be missed."]}, "run_times": {"this_property": ["Our DFT code, r²SCAN single point (20 atoms, 36 k-points): 9 s on 4 vCPUs (Intel Xeon).", "Our DFT code, HSE06 single point with band energies (20 atoms, 24 k-points, bands at 4 k-points): 1.7 min on 16 vCPUs (AMD EPYC).", "Our DFT code, r²SCAN single point with band energies (20 atoms, 72 k-points, bands at 4 k-points): 17 s on 4 vCPUs (Intel Xeon).", "Our DFT code, r²SCAN DFPT Γ-point phonons, permittivity and Born charges with their ground state (20 atoms, 36 k-points, further k-points of its own for the field's response): 44 s on 16 vCPUs (AMD EPYC).", "pydefect, finite-size charge corrections, 19 runs: 2 to 3 s each on 4 vCPUs, summing to 46 s.", "Its runs, timed or not, include those on the perfect crystal, and the semilocal search for the defect's structures."]}}